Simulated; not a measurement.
{"molecule": "Ni(CO)(CNMe)", "what": "How carbonyl(methyl isocyanide)nickel ionises, takes up an electron and breaks into ions, in the gas", "formula": "C3H3NNiO", "ligands": {"CO": "carbonyl", "CNMe": "methyl isocyanide"}, "about": "Each species is calculated as one molecule in vacuum, in its lowest form found. Molecules are chosen to fill series, and some have never been made.", "series": ["The ions of M(CO)(CNMe), in the gas", "The ions of Ni(CO)L (L neutral), in the gas", "The ions of Ni(CO)ₙ(CNMe), in the gas", "Ions by the loss of CO from M(CO)(CNMe), in the gas", "Ions by the loss of CO from Ni(CO)L (L neutral), in the gas", "Ions by the loss of CO from Ni(CO)ₙ(CNMe), in the gas", "Ions by the loss of CNMe from M(CO)(CNMe), in the gas", "Ions by the loss of L from Ni(CO)L (L neutral), in the gas", "Ions by the loss of CNMe from Ni(CO)ₙ(CNMe), in the gas"], "method": {"program": "PySCF 2.15.1, with density fitting. Our own code converges most of its orbitals, by direct minimisation, moves the atoms, and does some of its sums in a faster order.", "structures": "Relaxed in ωB97X-D3(BJ) and def2-TZVP (def2-SVP on C and H past 12 atoms), with core potentials beyond Kr, and with diffuse s and p functions for an anion. Differences of its forces gave the harmonic vibrations. Hirshfeld's charges and spins rest on spherical, spin-restricted Hartree–Fock atoms in their ground configurations, with fractional fillings.", "search": "A neutral's shapes, conformers and spins were searched with the learned potential OrbMol-v2, and then with DFT. Each ion was relaxed in its likely spins, first in def2-SVP, from the neutral's structure, from forms that the potential proposed and, with up to 8 atoms, from stretched and bent ones. It's the lowest form that any start reached, even if its bonds changed. Other isomers weren't searched for, and may lie lower.", "energies": "Differences of single points on those structures, with all electrons and scalar relativity (X2C), in x2c-TZVPPall with diffuse s, p and d functions (on H, x2c-TZVPall with a diffuse s). Each electronic state is the lowest found in ωB97X-D3(BJ), and the other methods start from it. Open shells are unrestricted, and so is a singlet where that was found to lower it. The main method is ωB97M-V, whose VV10 term is added after convergence, and B2GP-PLYP is a double hybrid. Each species has the spin that is lowest in ωB97M-V, unless all three other functionals put another lower. PBE0, and r²SCAN more so, tend to spread a hole or an extra electron too widely, which makes such ions too stable. An anion counts only if it holds its electron, in ωB97M-V and at its own structure, since the energy of one that doesn't depends on the basis.", "CCSD(T)": "On BHandHLYP's determinant of the same state, in x2c-QZVPPall with diffuse s to f functions (on H, x2c-TZVPPall with diffuse s and p). The empty orbitals are cut to the natural ones with fillings over about 10⁻⁴, and MP2 adds the rest. The valence is correlated, with the outer core of groups 1 to 12 and the filled d shell of groups 13 and 14. It isn't extrapolated to a complete basis.", "shared_terms": "Every method's value includes the same spin–orbit shift, from two-component X2C with Boettger's screening, in a split-valence basis, with 30% exact and 70% non-collinear Slater exchange, whose spin part is scaled where a transition metal's spin would otherwise change. In tests that scaling itself lowered a state by up to 0.14 eV (2% of an ionisation energy), and which states had it isn't recorded. The shift can also miss much of a degenerate level's lowering, which matters most in small radicals of heavy metals. Adiabatic values and thresholds are for 0 K, with the same unscaled zero-point energies. Vertical ones have none. An affinity is positive where the anion lies below the neutral.", "neutrals_whose_search_was_refined_in_PBE0-D3(BJ)_in_dft": ["CO", "Ni(CO)", "CNMe"]}, "checks_against_measurements": ["On 24 measured vertical ionisation energies of transition metals' compounds (d⁰ and d¹⁰ halides and oxides, metallocenes and two carbonyls), ωB97M-V is off by a mean of 0.22 eV (2.3%), which passes the limit of 5% that was set beforehand, as do its trends. It had no case like this one, so this counts as unchecked.", "On 23 measured adiabatic ionisation energies of transition metals' compounds (small oxides, carbonyls, Cp compounds and three monofluorides), ωB97M-V is off by a mean of 0.22 eV (2.9%), which passes the limit of 5% that was set beforehand, as do its trends. It had no case like this one, so this counts as unchecked.", "On 36 measured adiabatic electron affinities of transition metals' compounds (mostly oxides and carbonyls, with only two halides), ωB97M-V is off by a mean of 0.20 eV (9.8%), which passes the limit of 12% that was set beforehand, as do its trends. It had no case like this one, so this counts as unchecked.", "On 14 measured vertical detachment energies (two thirds of them of metal halides' closed-shell anions), ωB97M-V is off by a mean of 0.13 eV (2.7%), but that is too few to judge. It gave no value for 1 more. Its mean signed error is -2.0%, and its largest is 0.22 eV. Its differences between related molecules are 17% off, and 5 of the 5 that are clearly not zero have the right sign. The other methods' mean errors are PBE0-D3(BJ) 11.1% on 14, r²SCAN-D4 15.0% on 14, B2GP-PLYP-D3(BJ) 5.4% on 14, CCSD(T) 1.2% on 14.", "On 16 measured thresholds of dissociative ionisation (of halomethanes, three hydrides and three carbonyls), ωB97M-V is off by a mean of 0.25 eV (2.1%), which passes the limit of 3% that was set beforehand, as do its trends. It had no case like this one, so this counts as unchecked.", "Vertical affinities and the other thresholds have no check of their own."], "check_of_the_search": "120 of these molecules, of up to 25 atoms, were drawn at random and calculated again from other starts, with twice the search. Of 63 main-group ones, 59 kept their ionisation energies and adiabatic affinity within 0.05 eV (about 0.5% of an ionisation energy), and in 1 a value changed by over 0.2 eV or only one search found the ion. Of 57 with a transition metal, 54 kept their ionisation energies and adiabatic affinity within 0.05 eV (about 0.5% of an ionisation energy), and in none a value changed by over 0.2 eV or only one search found the ion.", "check_in_a_second_code": "Psi4 1.11 repeated ωB97M-V's single points for 56 small molecules drawn at random, from its own first guess and with no search for the electronic state. Of 99 adiabatic ionisation energies and affinities, 88 agree within 0.02 eV (about 0.2% of an ionisation energy, or 1% of an affinity), and 9 differ by over 0.1 eV. In 8 of those Psi4's total energies are the higher, as they would be if it stopped in a higher state. The median difference is 0.3 meV. ", "doubts": ["Some of these results are doubtful; see the notes after them."], "ionisation": {"vertical_ionisation_energy": {"eV": {"ωB97M-V": 6.35, "PBE0-D3(BJ)": 6.48, "r²SCAN-D4": 7.0, "B2GP-PLYP-D3(BJ)": 7.92, "CCSD(T)": 6.9}, "agreement": "They agree on its sign, and span 1.57 eV (25% of ωB97M-V's).", "of_which_eV": {"spin–orbit": -0.02}}, "adiabatic_ionisation_energy": {"eV": {"ωB97M-V": 6.12, "PBE0-D3(BJ)": 6.35, "r²SCAN-D4": 7.03, "B2GP-PLYP-D3(BJ)": 7.84, "CCSD(T)": 6.81}, "agreement": "They agree on its sign, and span 1.72 eV (28% of ωB97M-V's).", "of_which_eV": {"zero-point": 0.02, "spin–orbit": -0.01}}, "the_ion's_relaxation_from_the_neutral's_structure_in_ωB97M-V_eV": -0.27, "the_orbital_that_is_emptied_in_ωB97M-V": {"percent_on": {"Ni 3d": 70, "Ni 4s": 27}, "rms_radius_Å": 1.1, "without_that_electron_it_is_a": "doublet"}}, "attachment": {"adiabatic_electron_affinity": {"eV": {"ωB97M-V": 0.28, "PBE0-D3(BJ)": 0.47, "r²SCAN-D4": 0.66, "B2GP-PLYP-D3(BJ)": -0.21, "CCSD(T)": 0.14}, "agreement": "They disagree on its sign, and span 0.87 eV (311% of ωB97M-V's).", "of_which_eV": {"zero-point": 0.04, "spin–orbit": 0.0}}, "anion's_vertical_detachment_energy": {"eV": {"ωB97M-V": 0.89, "PBE0-D3(BJ)": 1.05, "r²SCAN-D4": 1.14, "B2GP-PLYP-D3(BJ)": 0.34, "CCSD(T)": 0.67}, "agreement": "They agree on its sign, and span 0.80 eV (90% of ωB97M-V's).", "of_which_eV": {"spin–orbit": 0.0}}, "the_extra_electron's_orbital_in_the_relaxed_anion_in_ωB97M-V": {"percent_on": {"C 2p": 68, "N 2p": 9, "O 2p": 6, "beyond the free atoms' filled and partly filled shells": 10}, "rms_radius_Å": 2.4, "without_that_electron_it_is_a": "singlet"}, "notes": ["At the neutral's structure, Ni(CO)(CNMe)⁻ isn't bound in these calculations, so no vertical affinity is given.", "With its dipole of 6.5 D in ωB97M-V, the neutral probably does hold an electron at its own structure, in a diffuse orbital, by up to a few tenths of an eV."]}, "breaking": {"a_threshold_is": "The least energy that an electron has to bring, for two parts at rest in their lowest forms. An ion can appear later than that, since no barrier or rate of breaking is calculated, and attachment happens only at the molecule's resonances, which aren't calculated either. A negative threshold means that the step gives out energy. To break a bond into neutrals or an ion pair, an electron usually has to excite the molecule first, which can take several eV more than the energy given. Only the breaks that are listed were calculated, and another, such as one within a ligand or the loss of H2 or HX, may need less.", "breaks": [{"parts": [{"species": "Ni(CNMe)", "name": "(methyl isocyanide)nickel", "spins": {"Ni(CNMe)": "singlet", "Ni(CNMe)⁺": "doublet", "Ni(CNMe)⁻": "doublet"}, "in_ωB97M-V_eV": {"adiabatic ionisation energy": 5.7, "adiabatic electron affinity": 0.04}}, {"species": "CO", "name": "carbon monoxide", "spins": {"CO": "singlet", "CO⁺": "doublet"}, "in_ωB97M-V_eV": {"adiabatic ionisation energy": 14.21}, "notes": ["No form of CO⁻ was found that holds its electron and lies less than 1 eV above CO, in ωB97X-D3(BJ) and without zero-point energy."]}], "thresholds": [{"bond dissociation energy at 0 K": "Ni(CO)(CNMe) → Ni(CNMe) + CO", "eV": {"ωB97M-V": 1.95, "PBE0-D3(BJ)": 2.19, "r²SCAN-D4": 2.46, "B2GP-PLYP-D3(BJ)": 2.47, "CCSD(T)": 2.16}, "agreement": "They agree on its sign, and span 0.52 eV (27% of ωB97M-V's).", "of_which_eV": {"zero-point": -0.08, "spin–orbit": 0.0}}, {"dissociative ionisation": "e⁻ + Ni(CO)(CNMe) → Ni(CNMe)⁺ + CO + 2 e⁻", "eV": {"ωB97M-V": 7.65, "PBE0-D3(BJ)": 8.08, "r²SCAN-D4": 9.06, "B2GP-PLYP-D3(BJ)": 9.56, "CCSD(T)": 8.54}, "agreement": "They agree on its sign, and span 1.91 eV (25% of ωB97M-V's).", "of_which_eV": {"zero-point": -0.06, "spin–orbit": -0.01}, "dissociation_energy_of_Ni(CO)(CNMe)⁺_into_these_in_ωB97M-V_eV": 1.54}, {"dissociative ionisation": "e⁻ + Ni(CO)(CNMe) → Ni(CNMe) + CO⁺ + 2 e⁻", "eV": {"ωB97M-V": 16.16, "PBE0-D3(BJ)": 16.16, "r²SCAN-D4": 16.29, "B2GP-PLYP-D3(BJ)": 16.5, "CCSD(T)": 16.16}, "agreement": "They agree on its sign, and span 0.34 eV (2% of ωB97M-V's).", "of_which_eV": {"zero-point": -0.07, "spin–orbit": 0.0}, "dissociation_energy_of_Ni(CO)(CNMe)⁺_into_these_in_ωB97M-V_eV": 10.05}, {"dissociative attachment": "e⁻ + Ni(CO)(CNMe) → Ni(CNMe)⁻ + CO", "eV": {"ωB97M-V": 1.91, "PBE0-D3(BJ)": 1.91, "r²SCAN-D4": 2.03, "B2GP-PLYP-D3(BJ)": 3.76, "CCSD(T)": 2.23}, "agreement": "They agree on its sign, and span 1.85 eV (97% of ωB97M-V's).", "of_which_eV": {"zero-point": -0.12, "spin–orbit": -0.01}, "dissociation_energy_of_Ni(CO)(CNMe)⁻_into_these_in_ωB97M-V_eV": 2.19}, {"ion pair": "e⁻ + Ni(CO)(CNMe) → Ni(CNMe)⁻ + CO⁺ + e⁻", "eV": {"ωB97M-V": 16.12, "PBE0-D3(BJ)": 15.89, "r²SCAN-D4": 15.86, "B2GP-PLYP-D3(BJ)": 17.79, "CCSD(T)": 16.23}, "agreement": "They agree on its sign, and span 1.93 eV (12% of ωB97M-V's).", "of_which_eV": {"zero-point": -0.12, "spin–orbit": -0.01}}]}, {"parts": [{"species": "Ni(CO)", "name": "carbonylnickel", "spins": {"Ni(CO)": "singlet", "Ni(CO)⁺": "doublet", "Ni(CO)⁻": "doublet"}, "in_ωB97M-V_eV": {"adiabatic ionisation energy": 7.11, "adiabatic electron affinity": 0.38}}, {"species": "CNMe", "name": "methyl isocyanide", "spins": {"CNMe": "singlet", "CNMe⁺": "doublet", "CNMe⁻": "doublet"}, "in_ωB97M-V_eV": {"adiabatic ionisation energy": 11.43, "adiabatic electron affinity, to CNMe⁻ (as loosely held pieces)": -0.23}, "notes": ["CNMe⁻ has 1 stretched or broken N–C bond (3.40 Å). Without the long bond, its pieces are CN (Hirshfeld charge -0.92) and CH3 (Hirshfeld charge -0.08).", "In the search's def2-SVP, the lowest form with the neutral's bonds is a doublet 0.9 eV higher, which may not be a minimum."]}], "thresholds": [{"bond dissociation energy at 0 K": "Ni(CO)(CNMe) → Ni(CO) + CNMe", "eV": {"ωB97M-V": 1.9, "PBE0-D3(BJ)": 2.12, "r²SCAN-D4": 2.35, "B2GP-PLYP-D3(BJ)": 2.27, "CCSD(T)": 2.15}, "agreement": "They agree on its sign, and span 0.45 eV (24% of ωB97M-V's).", "of_which_eV": {"zero-point": -0.05, "spin–orbit": 0.0}}, {"dissociative ionisation": "e⁻ + Ni(CO)(CNMe) → Ni(CO)⁺ + CNMe + 2 e⁻", "eV": {"ωB97M-V": 9.01, "PBE0-D3(BJ)": 9.44, "r²SCAN-D4": 10.39, "B2GP-PLYP-D3(BJ)": 10.94, "CCSD(T)": 9.95}, "agreement": "They agree on its sign, and span 1.93 eV (21% of ωB97M-V's).", "of_which_eV": {"zero-point": -0.06, "spin–orbit": -0.01}, "dissociation_energy_of_Ni(CO)(CNMe)⁺_into_these_in_ωB97M-V_eV": 2.89}, {"dissociative ionisation": "e⁻ + Ni(CO)(CNMe) → Ni(CO) + CNMe⁺ + 2 e⁻", "eV": {"ωB97M-V": 13.33, "PBE0-D3(BJ)": 13.3, "r²SCAN-D4": 13.41, "B2GP-PLYP-D3(BJ)": 13.54, "CCSD(T)": 13.41}, "agreement": "They agree on its sign, and span 0.24 eV (2% of ωB97M-V's).", "of_which_eV": {"zero-point": -0.05, "spin–orbit": 0.0}, "dissociation_energy_of_Ni(CO)(CNMe)⁺_into_these_in_ωB97M-V_eV": 7.21}, {"dissociative attachment": "e⁻ + Ni(CO)(CNMe) → Ni(CO)⁻ + CNMe", "eV": {"ωB97M-V": 1.52, "PBE0-D3(BJ)": 1.5, "r²SCAN-D4": 1.5, "B2GP-PLYP-D3(BJ)": 1.58, "CCSD(T)": 1.45}, "agreement": "They agree on its sign, and span 0.13 eV (9% of ωB97M-V's).", "of_which_eV": {"zero-point": -0.06, "spin–orbit": 0.0}, "dissociation_energy_of_Ni(CO)(CNMe)⁻_into_these_in_ωB97M-V_eV": 1.8}, {"dissociative attachment": "e⁻ + Ni(CO)(CNMe) → Ni(CO) + CNMe⁻ (as loosely held pieces)", "eV": {"ωB97M-V": 2.13, "PBE0-D3(BJ)": 2.44, "r²SCAN-D4": 2.45, "B2GP-PLYP-D3(BJ)": 2.45, "CCSD(T)": 2.31}, "agreement": "They agree on its sign, and span 0.32 eV (15% of ωB97M-V's).", "of_which_eV": {"zero-point": -0.3, "spin–orbit": 0.0}, "dissociation_energy_of_Ni(CO)(CNMe)⁻_into_these_in_ωB97M-V_eV": 2.41}, {"ion pair": "e⁻ + Ni(CO)(CNMe) → Ni(CO)⁺ + CNMe⁻ (as loosely held pieces) + e⁻", "eV": {"ωB97M-V": 9.24, "PBE0-D3(BJ)": 9.75, "r²SCAN-D4": 10.49, "B2GP-PLYP-D3(BJ)": 11.11, "CCSD(T)": 10.11}, "agreement": "They agree on its sign, and span 1.87 eV (20% of ωB97M-V's).", "of_which_eV": {"zero-point": -0.31, "spin–orbit": -0.01}}]}], "notes": ["In ωB97M-V the lowest dissociative ionisation here is e⁻ + Ni(CO)(CNMe) → Ni(CNMe)⁺ + CO + 2 e⁻, at 7.65 eV. It's the lowest in the other methods too.", "In ωB97M-V the lowest dissociative attachment here is e⁻ + Ni(CO)(CNMe) → Ni(CO)⁻ + CNMe, at 1.52 eV. It's the lowest in the other methods too."]}, "structures": [{"species": "Ni(CO)(CNMe)", "spin": "singlet", "starts_relaxed": {"by the learned potential": 32, "by DFT": 1}, "in_ωB97X-D3(BJ)": {"parts": [{"part": "Ni", "count": 1, "Hirshfeld_charge_e": -0.11}, {"part": "CO", "count": 1, "distances_Å": {"Ni–C": 1.74}, "Hirshfeld_charge_e": -0.07}, {"part": "CNMe", "count": 1, "distances_Å": {"Ni–C": 1.851}, "Hirshfeld_charge_e": 0.18}], "angles_degrees": {"C–Ni–C": [176]}, "zero_point_energy_eV": 1.502, "atoms_Å": "Ni 0.000 0.000 0.000; C 1.118 -0.660 -1.158; O 1.865 -1.083 -1.912; C -1.093 0.772 1.279; N -1.764 1.264 2.087; C -2.584 1.869 3.079; H -3.584 2.029 2.675; H -2.151 2.826 3.371; H -2.642 1.214 3.949"}}, {"species": "Ni(CO)(CNMe)⁺", "spin": "doublet", "⟨S²⟩_in_ωB97M-V": 0.75, "starts_relaxed": {"by the learned potential": 26, "by DFT": 3}, "in_ωB97X-D3(BJ)": {"parts": [{"part": "Ni", "count": 1, "Hirshfeld_charge_e": 0.39, "Hirshfeld_spin": 0.98}, {"part": "CO", "count": 1, "distances_Å": {"Ni–C": 1.911}, "Hirshfeld_charge_e": 0.23, "Hirshfeld_spin": 0.01}, {"part": "CNMe", "count": 1, "distances_Å": {"Ni–C": 1.938}, "Hirshfeld_charge_e": 0.38, "Hirshfeld_spin": 0.01}], "angles_degrees": {"C–Ni–C": [180]}, "zero_point_energy_eV": 1.522, "atoms_Å": "Ni 0.000 0.000 0.000; C -0.021 1.909 -0.080; O -0.033 3.025 -0.128; C 0.021 -1.936 0.081; N 0.034 -3.082 0.128; C 0.049 -4.515 0.186; H 1.078 -4.854 0.074; H -0.351 -4.825 1.151; H -0.569 -4.900 -0.624"}}, {"species": "Ni(CO)(CNMe)⁻", "spin": "doublet", "⟨S²⟩_in_ωB97M-V": 0.83, "starts_relaxed": {"by the learned potential": 22, "by DFT": 2}, "in_ωB97X-D3(BJ)": {"parts": [{"part": "Ni", "count": 1, "Hirshfeld_charge_e": -0.24, "Hirshfeld_spin": -0.01}, {"part": "CO", "count": 1, "distances_Å": {"Ni–C": 1.709}, "Hirshfeld_charge_e": -0.32, "Hirshfeld_spin": 0.32}, {"part": "CNMe", "count": 1, "distances_Å": {"Ni–C": 1.832}, "Hirshfeld_charge_e": -0.44, "Hirshfeld_spin": 0.69}], "angles_degrees": {"C–Ni–C": [180]}, "zero_point_energy_eV": 1.457, "atoms_Å": "Ni 0.000 0.000 0.000; C 1.148 -1.167 -0.488; O 1.932 -1.969 -0.814; C -1.232 1.251 0.524; N -2.058 2.085 0.886; C -2.633 2.109 2.233; H -3.721 2.010 2.167; H -2.415 3.073 2.705; H -2.233 1.301 2.860"}}], "notes_on_the_results": {"doubts": ["ωB97M-V is 0.94 eV from CCSD(T) for e⁻ + Ni(CO)(CNMe) → Ni(CO)⁺ + CNMe + 2 e⁻ (and over 0.35 eV for the vertical ionisation energy, the adiabatic ionisation energy and 2 more thresholds), so the main value is unsure.", "CCSD(T) is unsure, since its triples move it by 1.31 eV for e⁻ + Ni(CO)(CNMe) → Ni(CNMe)⁺ + CO + 2 e⁻ (and over 0.6 eV for the vertical ionisation energy, the adiabatic ionisation energy and 4 more thresholds).", "The double hybrid lies 1.73 eV outside the other functionals' range for e⁻ + Ni(CO)(CNMe) → Ni(CNMe)⁻ + CO (and over 0.6 eV for the adiabatic ionisation energy, the vertical ionisation energy and 2 more thresholds). Either side may be wrong, as where one determinant describes a species badly.", "In the reference determinant of CCSD(T), Ni(CO)(CNMe)⁻ is a mixture of spins (⟨S²⟩ is 1.22, against 0.75 for a pure doublet), which makes CCSD(T) and B2GP-PLYP-D3(BJ) less sure.", "In ωB97M-V, Ni(CNMe)⁻ is a mixture of spins (⟨S²⟩ is 1.28, against 0.75 for a pure doublet), and no energy is corrected for that."]}, "run_times": ["search over shapes, conformers and spins, with the learned potential OrbMol-v2, 2 runs (7 to 9 atoms): 22 to 50 s each on 4 vCPUs (AMD EPYC).", "ωB97X-D3(BJ) relaxations of a neutral species, with its vibrations, and its single points in four functionals and with spin–orbit coupling, and its ions at that structure, its Hartree–Fock orbitals and its dipole in small fields, in PySCF, 5 runs (2 to 9 atoms): 21 to 1,001 s each on 4 vCPUs (AMD EPYC).", "CCSD(T) in a quadruple-zeta basis, in PySCF, 10 runs (7 to 9 atoms): 93 to 3,221 s each on 16 vCPUs (AMD EPYC, Intel Xeon).", "search over the ions' shapes, conformers and spins, with the learned potential OrbMol-v2, 4 runs (3 to 9 atoms): 14 to 34 s each on 4 vCPUs (AMD EPYC, Intel Xeon).", "ωB97X-D3(BJ) relaxations of a cation, with its vibrations, and its single points in four functionals and with spin–orbit coupling, in PySCF, 5 runs (2 to 9 atoms): 26 to 1,891 s each on 4 vCPUs (AMD EPYC).", "ωB97X-D3(BJ) relaxations of an anion, with its vibrations, and its single points in four functionals and with spin–orbit coupling, in PySCF, 4 runs (3 to 9 atoms): 317 to 2,121 s each on 4 vCPUs (AMD EPYC).", "CCSD(T) in a quadruple-zeta basis, in PySCF, 5 runs (2 to 6 atoms): 7 to 83 s each on 4 vCPUs (AMD EPYC, Intel Xeon).", "ωB97X-D3(BJ) relaxations of an anion, in PySCF (2 atoms): 14 s on 4 vCPUs (AMD EPYC).", "CCSD(T) in a quadruple-zeta basis, in PySCF, 6 runs (3 atoms): 40 to 307 s each on 8 vCPUs (AMD EPYC, Intel Xeon)."]}